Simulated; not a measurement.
{"formula": "YAlTeO6", "space_group": "P-31c", "property": "electronic permittivity and Born charges", "method": {"name": "HSE06 perturbation theory, with the ions held, on the structure from r²SCAN", "program": "dft", "known_error": "In our tests of HSE06 on 19 crystals without moments, the electronic permittivity was typically 2% from the measured one, and at worst 35% too low."}, "notes": ["The indices and the reflectance, at normal incidence, hold well below the gap and above the vibrations, and the polarisability is by Clausius and Mossotti's relation. A single permittivity is a mean over directions, and the single index and the reflectance follow from the mean electronic permittivity. The principal indices are listed lowest first, and the birefringence is their spread.", "Tensors have x along a and y in the plane of a and b, and a Born tensor is that of the atom at its site's listed position, with a row for each direction of the field.", "The structure's stability wasn't tested in HSE06.", "The values leave out spin–orbit coupling.", "The remaining notes are on the crystal's structure and ground state.", "The gap in r²SCAN is typically 20 to 30% too narrow, by our tests."], "values": {"electronic_permittivity": 3.36, "refractive_index": 1.83, "principal_refractive_indices": [1.797, 1.852, 1.852], "birefringence": 0.055, "reflectance_below_the_gap": 0.087, "electronic_polarisability_Å3_per_formula_unit": 11.2, "electronic_permittivity_tensor": [[3.43, 0, 0], [0, 3.43, 0], [0, 0, 3.23]], "born_charges_e": [{"site": "Y", "mean": 4.12, "tensor": [[3.87, -0.36, 0], [0.36, 3.87, 0], [0, 0, 4.62]]}, {"site": "Al", "mean": 2.93, "tensor": [[3.33, 0, 0], [0, 3.33, 0], [0, 0, 2.14]]}, {"site": "Te", "mean": 4.97, "tensor": [[5.2, 0, 0], [0, 5.2, 0], [0, 0, 4.49]]}, {"site": "O", "mean": -2.0, "tensor": [[-2.23, 0.01, 0.45], [0.04, -1.91, -0.46], [0.5, -0.5, -1.88]]}]}, "structure": {"cell": {"a": 5.017, "c": 9.79}, "sites": [["Y", "2b", 0, 0, 0], ["Al", "2c", "1/3", "2/3", 0.25], ["Te", "2d", "2/3", "1/3", 0.25], ["O", "12i", 0.002, 0.3666, 0.1421]], "relaxed_in": "r²SCAN", "starting_structure": "a calculated one from the Alexandria database"}, "ground_state": {"method": "r²SCAN", "program": "dft", "energy_above_hull_meV_per_atom": 0, "magnetic_order": "none"}, "run_times": {"this_property": ["HSE06 single point (18 atoms, 12 k-points): 7 s on 16 vCPUs (AMD EPYC).", "HSE06 DFPT permittivity and Born charges with their ground state (18 atoms, 12 k-points, further k-points of its own for the field's response): 45 s on 16 vCPUs (AMD EPYC).", "Together these used 14 vCPU-minutes."]}}